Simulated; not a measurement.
{"formula": "YbNbO4", "space_group": "C2/c", "property": "magnetic ordering temperature, exchange couplings and magnons", "method": {"name": "r²SCAN fit to collinear orders' energies, with a classical Monte Carlo", "program": "The DFT code and UppASD 6.0.2", "known_error": "Our tests had too few crystals with such spins to give its error."}, "notes": ["These values belong to the calculated collinear order, which may well not be the real one, and another order would have others.", "The couplings are from the energies of collinear orders, with the relaxed crystal held. 16 runs were made, in cells of up to 24 atoms. The k-meshes have 60 to 128 points.", "The Curie–Weiss temperature is much rougher than an ordering temperature, and can have the wrong sign where couplings compete.", "With the same couplings, quantum spins S would have mean-field and Curie–Weiss temperatures (S + 1)/S times as large as these classical ones.", "The remaining notes are on the crystal's structure and ground state.", "r²SCAN binds trivalent Yb too weakly, by about 0.6 eV for each Yb atom beyond its usual error, and divalent YbCl₂ by 0.4, in our tests against measurement. It also puts Yb's filled 4f levels too high, which narrows the gap of a compound of divalent Yb or closes it.", "Beside the open 4f shell of trivalent Ce, Eu or Yb, the gap in r²SCAN usually opens at the 4f levels, and was 4 to 8 times too narrow in our tests on five oxides.", "With spin–orbit coupling a gap in r²SCAN is usually too narrow, so it needn't be nearer the real one than the gap without.", "r²SCAN can choose the wrong magnetic order, or give one to a crystal that really has none."], "caution": "The crystal's structure or ground state is in some doubt; see the notes after the results.", "structure": {"cell": {"a": 7.029, "b": 10.821, "c": 5.065, "beta": 132.15}, "sites": [["Yb", "4e", 0, 0.1279, 0.25], ["Nb", "4e", 0, 0.6099, 0.25], ["O", "8f", 0.1652, 0.2871, 0.6652], ["O", "8f", 0.2485, 0.4685, 0.2053]], "relaxed_in": "r²SCAN", "starting_structure": "a calculated one from the Materials Project"}, "values": {"curie_temperature_K": null}, "measured": ["Measurements find no magnetic order, down to 0.3 K, by muon-spin relaxation (quoted by Kelly et al., arXiv:2601.03834, 2026)."], "ground_state": {"method": "r²SCAN", "program": "dft", "energy_above_hull_meV_per_atom": 0, "magnetic_order": "ferromagnetic", "kind_of_order_is_decided_in_this_method": false}, "notes_on_the_results": {"notes": ["Because of the f moments of Yb, none of the figures below is given as a value.", "They are fitted to E = −Σ J e·e over pairs of unit vectors, so a positive J favours parallel spins. There are 7 couplings, out to 6.5 Å, which take in those of longer bonds. Of the couplings, 1 is too small to tell from none, and taken as none. The fit misses the energies by 0.02 meV per spin, where those energies span 0.40 meV per spin. The spins are Yb 1.0 μB, by the orders' net moments. Spin–orbit coupling is left out, and the functional describes the f moments of Yb badly, so what follows may be far from the truth.", "The chief couplings in meV, each with the first atom's number of such neighbours: Yb–Yb +0.13 (2 at 3.71 Å), +0.08 (2 at 3.75 Å), +0.04 (2 at 5.22 Å), −0.03 (2 at 6.14 Å), +0.02 (2 at 6.29 Å), +0.01 (4 at 6.45 Å).", "All of one atom's couplings add up to: Yb +0.51 meV.", "Cooled in UppASD, the model ends in a spiral with a period of about 40 Å, under 0.01 meV per spin below this order. That gain is only 0.1% of the cooled state's energy. In that state the Yb–Yb pairs at 3.75 Å that are parallel in this order have a mean cosine of +0.92, and the Yb–Yb pairs at 6.14 Å that are parallel in this order have a mean cosine of +0.71. That is so near to this order that it counts as the same.", "In a classical Monte Carlo (UppASD) it orders at 1.1 K, against 2.0 K in mean field. The Curie–Weiss temperature is +2.0 K.", "Magnons, by UppASD's linear spin-wave theory without anisotropy: their band is 1.6 meV wide, and some spins twist almost freely, at least in one direction, so no stiffness is given for the long waves.", "The remaining notes are on the crystal's structure and ground state.", "The magnetic order is undecided, since the lowest states are too close to rank with confidence.", "The gap depends on the order: in r²SCAN and on the same k-points, another state, with opposed spins and no net moment, has a gap that is 0.10 eV wider."]}, "run_times": {"this_property": ["r²SCAN single point, 2 runs (12 atoms, 128 k-points, spin-polarised): 78 s to 2.1 min each on 4 vCPUs (AMD EPYC).", "r²SCAN single point, 14 runs (24 atoms, spin-polarised): from 31 s (64 k-points) to 2.0 min (63 k-points) on 16 vCPUs (AMD EPYC), summing to 14 min.", "UppASD, classical Heisenberg Monte Carlo temperature scan with the model's ground state and spin waves (2 spins and 14 couplings per cell, supercells of some thousands of spins): 34 s on 16 vCPUs (AMD EPYC).", "Together these used 4.2 vCPU-hours."]}}